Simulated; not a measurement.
{"formula": "Fr2NiF5", "space_group": "P4/mmm", "property": "effective masses", "method": {"name": "r²SCAN+U without spin–orbit coupling or phonons, as the bare bands' conductivity masses, averaged over each edge's carriers at 300 K", "program": "The DFT code and BoltzTraP2 26.3.1", "known_error": "We have no test on magnets or on bands as narrow as its electrons', whose masses depend strongly on the functional and the U, and whose real carriers often hop as small polarons."}, "notes": ["A carrier's mass is the harmonic mean over directions.", "The distance to the next band is the least at one k-point, among the states within 0.1 eV of the edge.", "The moments are held in their order, which a real crystal may have lost at 300 K. Another order, even of nearly the same energy, can halve or double a heavy mass.", "Values are capped at 50 mₑ. A heavier mass is only rough, and the interpolation's noise can make it far too light.", "These masses can depend strongly on the U, and with the same U two codes differed by a quarter in one of our tests. Real carriers in such a crystal may hop as small polarons, which are left out.", "The remaining notes are on the crystal's structure and ground state.", "Nearly all the compounds of Fr from which the hull is built are copies of like elements' compounds, so a missing competing phase is likelier than usual.", "In our tests on five chlorides and bromides, the gap in r²SCAN with a U was up to 1.5 eV too narrow. We have tested no fluoride, whose gap may be several eV too narrow.", "r²SCAN+U can choose the wrong magnetic order, or give one to a crystal that really has none."], "caution": "Some of these results are doubtful; see the notes after them.", "structure": {"cell": {"a": 6.543, "c": 4.151}, "sites": [["Fr", "2e", 0, 0.5, 0.5], ["Ni", "1a", 0, 0, 0], ["F", "1b", 0, 0, 0.5], ["F", "4j", 0.1962, 0.1962, 0]], "relaxed_in": "r²SCAN+U (U = 2.4 eV on Ni)", "starting_structure": "a guess, made by putting other elements into another crystal's structure, with its cell estimated from like compounds, by learned potentials and a fit to DFT's volumes"}, "values": {"electron_mass_mₑ": 19, "electron_masses_by_direction_mₑ": {"in the ab plane": 13, "along c": "over 50"}, "electron_density_of_states_mass_mₑ": 11, "effective_density_of_conduction_states_at_300_K_per_cm3": 9.3e+20, "distance_to_the_next_conduction_band_of_its_spin_eV": 1.47, "hole_mass_mₑ": 1.8, "hole_masses_by_direction_mₑ": {"in the ab plane": "over 50", "along c": 0.61}, "hole_density_of_states_mass_mₑ": 5.9, "effective_density_of_valence_states_at_300_K_per_cm3": 3.6e+20, "distance_to_the_next_valence_band_of_its_spin_eV": 0.35}, "ground_state": {"method": "r²SCAN+U", "program": "dft", "energy_above_hull_meV_per_atom": 0, "magnetic_order": "antiferromagnetic"}, "notes_on_the_results": {"notes": ["Electrons: 13.0 mₑ in the ab plane and 1700 along c, with a harmonic mean of 19.4. Their density-of-states mass, with all bands and valleys, is 11.1 mₑ. At the edge's own wavevector, the next band of its spin lies 1.48 eV higher. Among the states within 0.1 eV of the edge, that vertical distance falls to about 1.47 eV.", "Holes: 51 mₑ in the ab plane and 0.61 along c, with a harmonic mean of 1.79. Their density-of-states mass, with all bands and valleys, is 5.91 mₑ. At the edge's own wavevector, the next band of its spin lies 0.61 eV lower. Among the states within 0.1 eV of the edge, that vertical distance falls to about 0.35 eV.", "The gap of these bands, 1.86 eV, is well under HSE06's, 3.61, but HSE06 can overstate the gaps of such compounds, so either may be the nearer.", "The magnetic cell is twice as large as the crystal's primitive cell. That folds the bands, so the next band can be the same one, brought from another wavevector."]}, "run_times": {"this_property": ["r²SCAN+U single point with band energies, 5 runs (16 atoms, 96 k-points, spin-polarised): from 30 s (bands at 24 k-points) to 2.8 min (bands at 320 k-points) on 16 vCPUs, summing to 7.5 min.", "BoltzTraP2, band interpolation and Boltzmann transport (16 atoms, 10 bands, 375 irreducible k-points): 8 s on 4 vCPUs (Intel Xeon).", "Together these used 2.0 vCPU-hours."]}}